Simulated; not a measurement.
{"formula": "LaMoN3", "space_group": "R3c", "property": "surface energy and band edges", "of": {"face": "(0 0 0 1)", "terminations": ["half a plane of N, with Mo at 0.81 Å beneath it as cut", "half a plane of N, with La at 0.32 Å beneath it as cut"]}, "method": {"name": "r²SCAN on a slab, with HSE06 for the band edges that are marked so", "program": "dft", "known_error": "We haven't tested such a face's values against measurement."}, "notes": ["The surface stress is rough: in our test on one face of a metal, it went from 0.8 to 1.9 N/m with the mesh and the thickness.", "The cut leaves half of one plane on each side, and a face that ends in a whole plane can have very different values.", "The cut breaks 32.1 La–N (2.57 to 3.16 Å) and 10.7 Mo–N (1.85 to 2.27 Å) bonds per nm², for the two new faces together.", "The slab's two sides differ, so its energy and stress are their means, and any pair of numbers is in the order of the terminations.", "The slab is bare and stoichiometric. A learned potential (PET-OMat) chose its cut and starting positions, from which r²SCAN relaxed it, with its middle held. A reconstruction may have been missed.", "The remaining notes are on the crystal's structure and ground state.", "The gap in r²SCAN is typically 20 to 30% too narrow, by our tests."], "caution": "Some of these results are doubtful; see the notes after them.", "values": {"mean_surface_energy_J_per_m2": 1.67, "ionisation_energy_eV": null, "electron_affinity_eV": null, "mean_tensile_surface_stress_averaged_over_directions_N_per_m": -0.9, "outer_atoms_move_out_from_slab_middle_A": [{"N": {"least": -0.2, "greatest": 0.18}}, {"N": {"least": -0.78, "greatest": 0.23}}]}, "structure": {"cell": {"a": 5.694, "c": 14.031}, "sites": [["La", "6a", 0, 0, 0], ["Mo", "6a", 0, 0, 0.247], ["N", "18b", 0.1147, 0.335, 0.3561]], "relaxed_in": "r²SCAN", "starting_structure": "a calculated one from the Materials Project", "slab": {"atoms": 100, "thickness_A": 23.4, "surface_cell": {"a": 5.69, "b": 9.86, "gamma": 90.0}}}, "ground_state": {"method": "r²SCAN", "program": "dft", "energy_above_hull_meV_per_atom": 0, "magnetic_order": "none"}, "notes_on_the_results": {"notes": ["Once relaxed, the slab seems to have an electric field inside, which tilts its levels from one face to the other. So its levels are unreliable, and aren't given as values.", "Relaxing forms new N–N bonds of 1.50 Å.", "It moves N atoms by up to 1.5 Å, so the values are of a face that has rearranged, and may no longer end as it was cut.", "The slab has no gap, because its faces have states of their own or charge passes between them. Moments or a larger reconstruction could open a gap and lower the energy.", "The surface stress isn't converged with thickness: a thinner slab gives -1.1 N/m.", "Another cut of this face, which the learned potential puts about as low or lower, wasn't calculated to the end or failed a check."]}, "run_times": {"this_property": ["The learned potential PET-OMat, first guess at the structure, which DFT may not use (10 atoms): 9 s on 4 vCPUs (AMD EPYC).", "The learned potential PET-OMat, screening and relaxations of candidate slabs, 4 runs (at most 128 atoms): from 91 s (1 face) to 9.2 min (13 faces) on 16 vCPUs, summing to 14 min.", "r²SCAN relaxation in a fixed cell, 5 runs (cell with vacuum): from 28 s (40 atoms, 6 k-points, 7 steps) to 9.7 min (100 atoms, 28 k-points, 11 steps) on 16 vCPUs (AMD EPYC), summing to 15 min.", "r²SCAN single point, 20 runs: from 13 s (50 atoms, 16 k-points, cell with vacuum) to 6.8 min (100 atoms, 60 k-points, cell with vacuum) on 16 vCPUs, summing to 41 min.", "r²SCAN single point, 7 runs: from 12 s (10 atoms, 96 k-points) to 39 s (20 atoms, 72 k-points) on 4 vCPUs (AMD EPYC), summing to 2.6 min.", "r²SCAN single point with band energies (60 atoms, 12 k-points, bands at 29 k-points, cell with vacuum): 86 s on 16 vCPUs (AMD EPYC).", "r²SCAN single point with band energies, 2 runs (10 atoms, bands at 1 k-point): 8 s (4×4×4 k-mesh) and 9 s (5×5×5 k-mesh) on 4 vCPUs (AMD EPYC).", "HSE06 single point with band energies (10 atoms, 5×5×5 k-mesh, bands at 5 k-points): 29 s on 16 vCPUs (AMD EPYC).", "HSE06 single point, 2 runs (cell with vacuum): 68 s (40 atoms, 6 k-points) and 4.4 min (60 atoms, 12 k-points) on 16 vCPUs (AMD EPYC).", "Together these used 21 vCPU-hours.", "These runs were for 6 cuts of its faces together."]}}